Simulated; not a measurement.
{"formula": "Cr2Se3", "space_group": "R-3m", "property": "band gap", "method": {"name": "HSE06, without phonons or spin–orbit coupling", "program": "dft", "known_error": "In our tests on 44 magnetic insulators of 3d metals, HSE06 missed the measured gap, mostly an edge of absorption, by 0.7 eV on average, and was usually too wide."}, "notes": ["The least direct gap is taken within one spin.", "HSE06's band edges were sought on its k-mesh, at points where the ground state's bands lie at or near their edges, and where its own levels pointed to a narrower gap. So a place that symmetry doesn't fix is usually taken from those bands, and is only rough.", "HSE06 can open a false gap in a magnetic chalcogenide, pnictide or intermetallic compound of V, Cr, Fe, Co or Ni that is really a metal, or make a real gap far too wide: in one of our tests three times the measured one.", "Coordinates of k are in the reciprocal axes of the conventional cell.", "The remaining notes are on the crystal's structure and ground state.", "r²SCAN+rVV10 can choose the wrong magnetic order, or give one to a crystal that really has none."], "caution": "The crystal's structure or ground state is in some doubt; see the notes after the results.", "values": {"band_gap_eV": 0.48, "gap_type": "indirect", "valence_top_at": "Γ", "conduction_bottom_at": "near k = (0.2, 0.2, 0)", "least_direct_gap_eV": 1.33, "least_direct_gap_at": "near k = (0.17, 0.17, 0)"}, "structure": {"cell": {"a": 3.602, "c": 27.046}, "sites": [["Cr", "6c", 0, 0, 0.3938], ["Se", "3a", 0, 0, 0], ["Se", "6c", 0, 0, 0.2236]], "relaxed_in": "r²SCAN+rVV10", "starting_structure": "a calculated one from the Alexandria database"}, "ground_state": {"method": "r²SCAN+rVV10", "program": "dft", "energy_above_hull_meV_per_atom": 65, "band_gap_eV": 0.1, "magnetic_order": "ferromagnetic", "kind_of_order_is_decided_in_this_method": false}, "notes_on_the_results": {"notes": ["Both edges belong to the majority spin.", "The remaining notes are on the crystal's structure and ground state.", "The crystal lies 65 meV per atom above another structure of this formula, a measured one (COD 1527062) in space group R-3.", "The magnetic order is undecided, since the lowest states are too close to rank with confidence.", "The gap depends on the order: in r²SCAN+rVV10 and on the same k-points, another state, with opposed spins and no net moment, has a gap of 0.55 eV.", "Calculated moments can open a gap as narrow as this crystal's in one that is really a metal, as r²SCAN's do in TaSe₂, though a real gap may also be wider."]}, "run_times": {"this_property": ["HSE06 single point with band energies, 2 runs (5 atoms, 100 k-points, bands at 4 k-points, spin-polarised): 17 to 53 s each on 16 vCPUs.", "PBEsol+U single point, 6 runs (5 atoms, 32 k-points, spin-polarised): 7 to 12 s each on 4 vCPUs (Intel Xeon), summing to 60 s.", "PBEsol+U search for the lowest filling of the orbitals (5 atoms, 32 k-points, spin-polarised, light settings): 22 s on 4 vCPUs (Intel Xeon).", "Together these used 24 vCPU-minutes."]}}